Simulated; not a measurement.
{"film": "amorphous Ta₃N₅", "guest": "Sr", "method": "Plane-wave PAW DFT in our DFT code, at Γ, in fixed periodic cells with one added atom of the guest. Many starts were proposed by a learned potential, and r²SCAN found every structure here, with a cutoff of 330 eV, coarse grids and a held total spin. Energies are single points at those structures, with a free spin and the program's search for lower electronic states, in r²SCAN, r²SCAN+rVV10 and PBEsol at 570 eV, and in HSE06 and DD-PBE0 at 510 eV. (The cutoffs are smooth, and the program's warnings quote their upper ends, 10% higher.) Another method may prefer another site, spin or path than r²SCAN's. DD-PBE0 is PBE0 with 1/ε∞ of exact exchange, here 0.11. A full shell with a wide gap was tested for a magnetic state only in r²SCAN. There is no spin–orbit coupling, and no thermal or zero-point term. A cell's highest filled and lowest empty Kohn–Sham levels are given where they lie at the guest, shifted for its images, which can put them outside the gap.", "cells": "The film is modelled by 5 periodic cells, with no surface, which were chosen from 8 for a low energy and a wide gap. They were quenched from the melt, with springs to keep hot anions from pairing: 3 by the learned potential NEP89, under 1 GPa, at a median of about 40 K/ps and 2 by the learned potential PET-MAD-S 1.6 at a median of about 300 K/ps. The learned potential PET-MAD-S 1.6 then annealed each briefly and kept whichever of 230 or more local disturbances lowered it, and r²SCAN+rVV10 relaxed it to zero stress. This record uses 2 of them.", "check_against_measurements": "We found no measured energy of solution or charge level to check these against. Ten ions' bonds in silica, two silicate glasses and As₂Se₃ were a mean of 3.7% from those in X-ray absorption, and mostly too long, which missed our mark of 3%. The measured ions have compensating charges nearby, which these lack, and six are in a glass of another composition.", "known_errors": "Cells scatter by a median 0.14 eV, and in 10 trials another seed's first search moved the stablest energy by a mean of 0.15 eV (each about 6% of a typical one), and at worst by 0.65 eV. In cells four times as large, 9 energies at charge +1 moved by a mean of 0.02 eV (about 1%), 16 at +2 by 0.10 eV (2%), and 10 at higher charges by 0.25 eV (5%), and at worst by 0.53 eV. About a tenth of charged sites have a potential that is centred away from the guest, and can be further off. VASP's r²SCAN, at the same structures, differed from 21 energies of solution by a mean of 0.04 eV (1.5%). A search twice as hard found a site over 0.1 eV lower for 16 of 81 charges, and ended that much higher for 3. Real films have rarer and deeper sites, and other defects, than a few small cells do, and their density may differ.", "film_alone": {"atoms_in_a_cell": {"N": 70, "Ta": 42}, "density_g_per_cm3": 10.28, "r²SCAN_permittivity_at_Γ_as_a_median_of_three_cells": {"static": 42.15, "optical": 8.98}, "gap_at_Γ_eV": {"r²SCAN": 1.71, "r²SCAN+rVV10": 1.7, "PBEsol": 1.41, "HSE06": 2.33, "DD-PBE0": 2.14}}, "definitions": "An energy of solution is that of moving one atom from its own crystal (fcc Sr, relaxed in each semilocal method on a dense mesh), or from the vacuum, to the lowest site found in a cell. Any electrons go to or from the middle of that method's gap. A real contact sets another Fermi level, and each eV higher adds the charge × 1 eV, so a negative energy needn't mean that the metal dissolves. A charge is the whole cell's, and needn't be the guest's oxidation state. Its images are corrected by Kumagai and Oba's scheme. Charges from 0 to +2 were tried. A learned potential relaxed over 100 starts in a cell, in its voids and its bonds, and at each charge r²SCAN relaxed the lowest few and some others. The guest replaces no atom, so a slow reaction with the film could end lower. A charge has values only if r²SCAN leaves no loose electron, hole or spin in the film in at least half of the cells, though the film's own bonds may take up or give a pair of electrons. A level under 0 or over the gap lies in a band. Two of the film's atoms count as bonded up to 0.33 Å over their covalent radii's sum, unless both are Si, Ge, B or P and they share two or more N, O or C neighbours. A bond is listed as broken or made only if their distance also changes by over 0.5 Å, and a metal's contacts with metals, Si or Ge aren't listed.", "stablest_charge_at_mid-gap": {"r²SCAN": "+2", "r²SCAN+rVV10": "+2", "PBEsol": "+2", "HSE06": "+2", "DD-PBE0": "+2"}, "its_mean_energy_of_solution_eV": {"from_its_crystal": {"r²SCAN": -4.81, "r²SCAN+rVV10": -5.17, "PBEsol": -4.89}, "from_the_free_atom": {"r²SCAN": -6.64, "r²SCAN+rVV10": -7.15, "PBEsol": -6.71, "HSE06": -6.48, "DD-PBE0": -6.14}}, "methods_agree_on": {"the_sign_from_its_crystal": true, "the_sign_from_the_free_atom": true}, "by_charge": {"+2": {"mean_from_its_crystal_eV": {"r²SCAN": -4.81, "r²SCAN+rVV10": -5.17, "PBEsol": -4.89}, "mean_from_the_free_atom_eV": {"r²SCAN": -6.64, "r²SCAN+rVV10": -7.15, "PBEsol": -6.71, "HSE06": -6.48, "DD-PBE0": -6.14}, "r²SCAN_lowest_sites": {"cell 1": {"from_its_crystal_eV": -4.8, "charge_correction_in_that_eV": 0.34, "film's_bonds_changed": "none", "neighbours_Å": "N 2.44, N 2.45, N 2.59, N 2.59, N 2.77, N 3.00, N 3.24", "guest's_Bader_charge_e": 1.56, "cell's_moment_μB": 0, "atoms_within_3.6_Å_of_the_guest_xyz": "N 1.90 0.13 -1.52; N -0.57 -1.91 1.42; N -1.81 1.24 -1.38; N 1.23 2.24 0.42; N -2.33 0.37 1.44; N -2.40 -1.45 -1.06; Ta -3.12 0.21 -0.35; N 2.16 0.14 2.40; Ta -1.51 -1.05 2.93; Ta 2.51 2.10 -1.14; Ta 0.23 -3.51 0.70"}, "cell 2": {"from_its_crystal_eV": -4.83, "charge_correction_in_that_eV": 0.25, "film's_bonds_changed": {"broken": {"Ta–N": 2}, "made": {"Ta–N": 4}}, "neighbours_Å": "N 2.51, N 2.52, N 2.53, N 2.71, N 2.81, N 2.93, N 2.98, N 2.98", "guest's_Bader_charge_e": 1.57, "cell's_moment_μB": 0, "atoms_within_3.6_Å_of_the_guest_xyz": "N 1.87 -1.40 0.93; N -0.41 2.47 -0.29; N 0.73 1.03 2.19; N -1.28 -2.36 -0.36; N -2.80 0.19 -0.07; N 2.60 1.36 0.11; N 0.49 0.89 -2.80; N 1.00 -1.98 -1.99; N -2.03 -0.70 2.46; Ta -0.92 2.34 -2.10; Ta 2.65 0.47 1.96; Ta 0.63 -3.23 -0.51; Ta -2.77 -1.68 0.95; Ta -0.14 2.87 2.02; Ta 0.27 -0.92 -3.43; N 0.45 -1.25 3.32; N -1.75 -0.94 -3.00"}}}}, "charges_with_no_value": {"0": "In r²SCAN an electron lies in the film, away from the guest, in most or all of the cells.", "+1": "In r²SCAN an electron lies in the film, away from the guest, in most or all of the cells."}, "run_times": ["the guest's starting places, by geometry alone, 2 runs: 8 to 10 s each on 4 vCPUs (AMD EPYC 9755).", "relaxations with a learned potential, and not DFT, 12 runs (113 atoms): 4 to 29 s each on one shared H100.", "relaxations at each charge, in r²SCAN at the searches' cutoff, in our DFT code, 2 runs (113 atoms): 51 to 72 s each on one H100.", "single points in r²SCAN, then r²SCAN+rVV10, then PBEsol, with the search for lower states, in our DFT code, 4 runs (112 to 113 atoms): 168 to 342 s each on 8 vCPUs (AMD EPYC, AMD EPYC 9755).", "single points in HSE06, then DD-PBE0, with the search for lower states, in our DFT code, 2 runs (112 atoms): 21 to 22 s each on one H200.", "single points in HSE06, then DD-PBE0, with the search for lower states, in our DFT code, 2 runs (113 atoms): 20 s each on one H100.", "relaxations of the film with the guest taken out, in r²SCAN at the searches' cutoff, in our DFT code, 2 runs (112 atoms): 83 to 119 s each on 4 vCPUs (AMD EPYC 9755).", "single points in r²SCAN, with the search for lower states, in our DFT code (112 atoms): 187 s on 8 vCPUs (AMD EPYC 9755).", "the free atom in r²SCAN, in our DFT code (1 atoms): 42 s on 8 vCPUs (AMD EPYC).", "the free atom in r²SCAN+rVV10, in our DFT code (1 atoms): 44 s on 8 vCPUs (AMD EPYC).", "the free atom in PBEsol, in our DFT code (1 atoms): 8 s on 8 vCPUs (AMD EPYC).", "the free atom in HSE06, in our DFT code (1 atoms): 36 s on 8 vCPUs (AMD EPYC).", "the free atom in DD-PBE0, in our DFT code (1 atoms): 44 s on 8 vCPUs (AMD EPYC 9755).", "the guest's own crystal, relaxed in r²SCAN, in our DFT code (1 atoms): 41 s on 8 vCPUs (AMD EPYC).", "the guest's own crystal, relaxed in r²SCAN+rVV10, in our DFT code (1 atoms): 44 s on 8 vCPUs (AMD EPYC).", "the guest's own crystal, relaxed in PBEsol, in our DFT code (1 atoms): 12 s on 8 vCPUs (AMD EPYC)."]}